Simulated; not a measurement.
{"material": "amorphous SiO₂/largely crystalline HfO₂ with an oxide layer of 75% Al and 25% W", "family": "dipole layers between amorphous silica and largely crystalline hafnia", "design": {"dopant": "W", "codopant": "Al", "share": 75}, "added_cations_1e14_per_cm2": {"Al": 5.44, "W": 1.81}, "method": "Learned potentials made this structure. NEP89 quenched the two films, and PET-MAD relaxed them, and then, with every mass set to 25 u, melted the middle of the stack at 5000 K, held it at 3200 K for 4.5 ps, cooled it to 1400 K in 9 ps and then to 100 K, and relaxed it. r²SCAN at 500 eV (PAW, Γ point, dipole correction) then relaxed it for up to 12 steps, towards 0.12 eV/Å. Atoms tagged 0 stayed where the potentials put them, and those tagged 2 moved as one body. The undoped stacks' and crystalline oxides' values were calculated beforehand in the DFT code, with the same PAW files. A threshold shift is the vacuum step of a blank, which is the same stack with a layer of HfO₂, less this stack's.", "check_against_measurements": "This method missed its check: for six elements, differences between mean shifts were 0.32 V off, where 0.25 was allowed and predicting no change gives 0.44. That supports a large change's direction, and not its size. The other quantities are unchecked. Measured with Al alone, in other stacks: +40 mV for each 10¹⁴/cm² (Suarez-Segovia et al., IEEE Electron Device Letters), and +0.12 V for 0.56 nm of its oxide (Zheng et al., IEEE Transactions on Electron Devices, 2022). No measured shift was compared for W.", "limits": "There is no silicon channel, gate metal or fixed charge, and the layer was put at the interface by hand. The potentials have no explicit long-range electrostatics. PET-MAD's energies favour large dipoles more than r²SCAN's do, so it probably exaggerates differences between layers. The slab's free faces can set its gap. The melt's height is fixed by an assumed volume for each oxide, which the added thickness mostly repeats.", "note": "This is one small glass. Its step scatters from glass to glass by 0.6 to 1.2 V, depending on the layer, so only the mean of many is a prediction. A state's shares are as the DFT code divides it among the atoms, and another division would give other shares.", "zero_of_the_shifts": "The blank only adds HfO₂ to HfO₂, which should shift nothing, yet its vacuum step lies 0.26 ± 0.05 V from that of the stack with no layer, for an unknown cause. So the zero of these shifts is unsure by about that much, and those from the blank were mostly more negative than the measured ones.", "threshold_shift_of_all_cells_V": {"mean": 0.065, "standard_error": 0.077, "cells": 125, "mean_from_the_stack_with_no_layer": 0.329}, "left_out_of_the_mean_because": "the gap was under 0.2 eV", "r2SCAN": {"vacuum_step_hafnia_less_silica_eV": -3.731, "slab_gap_eV": 0.036, "highest_filled_state_shares": {"Si": 0.06, "O": 0.94, "Hf": 0.0, "Al": 0.0, "W": 0.0}, "lowest_empty_state_shares": {"Si": 0.01, "O": 0.37, "Hf": 0.06, "Al": 0.01, "W": 0.55}, "threshold_shift_V": 3.11, "largest_force_left_eV_per_angstrom": 0.118, "dopants": {"Al": {"effective_coordination_number": 3.94, "oxygen_bond_angstrom": 1.784, "share_of_its_oxygens_on_Si": 0.29, "share_of_its_oxygens_on_Hf": 0.62}, "W": {"effective_coordination_number": 4.7, "oxygen_bond_angstrom": 1.858, "share_of_its_oxygens_on_Si": 0.3, "share_of_its_oxygens_on_Hf": 0.5}}, "Si_O_Si_bridges": 41, "oxygens_on_one_Si": 14, "O_O_bonds": 0}, "structure_from_the_learned_potentials": {"cell_angstrom": [10.5, 10.5, 29.0], "elements": "Si O O Si Si O O O O Si O O O Si O Si O Si O O O O Si O Si Si Si Si O O Si O O O Si Si Si Si O O O O Si O O O Si O O O O O O O O Si O O O O O O O O O Si O Si O Si O Si O O O Hf O O Hf O Hf Hf Hf O O Hf Hf O Hf O O O Hf O Hf O O O O O Hf Hf O O Hf O Hf O O O O O O Hf Hf O O Hf O O O O O Hf O Hf O O O Hf O Hf O O O Hf Hf O O Hf O O O O O Al O O Al O O O O Al O Al O O Al W O O Al O O W O", "tags": "01111010111010101101110001110011001101001000010100111111110111100010000121221121212121122221121111212221221111211112212212112222221221121211212111111111111111111111111", "positions_angstrom": [[6.169, 8.598, 8.4], [0.21, 10.151, 11.497], [9.822, 3.221, 9.47], [9.118, 0.072, 11.366], [8.958, 6.809, 11.271], [3.147, 6.063, 6.641], [3.653, 5.836, 10.896], [7.966, 6.501, 5.898], [9.518, 7.987, 10.332], [6.607, 8.455, 11.314], [5.706, 2.775, 13.703], [3.481, 0.656, 8.061], [10.157, 2.617, 14.547], [1.668, 5.991, 7.332], [5.68, 8.407, 9.971], [1.436, 3.488, 6.032], [2.904, 9.449, 12.112], [1.675, 0.094, 12.105], [7.749, 8.847, 8.592], [9.661, 6.959, 12.723], [4.898, 1.331, 10.107], [1.017, 8.528, 13.593], [9.06, 3.06, 6.378], [9.16, 4.525, 7.022], [2.323, 1.757, 8.249], [10.345, 4.127, 10.662], [4.404, 4.868, 11.955], [2.114, 6.099, 10.333], [2.502, 4.258, 5.019], [5.231, 5.897, 5.241], [9.283, 8.305, 8.722], [9.241, 5.292, 10.813], [0.892, 1.212, 8.77], [1.892, 6.64, 8.811], [4.163, 9.254, 13.081], [9.584, 2.528, 13.072], [6.396, 6.218, 6.385], [0.767, 7.129, 12.862], [6.425, 4.864, 7.322], [9.197, 1.808, 7.411], [7.365, 7.036, 11.441], [5.918, 7.503, 7.241], [6.14, 3.351, 6.745], [2.119, 2.193, 6.696], [5.834, 2.175, 7.815], [2.963, 2.856, 9.274], [3.899, 4.96, 5.669], [1.479, 7.108, 11.414], [10.445, 3.09, 5.438], [4.702, 3.563, 5.996], [0.414, 3.28, 18.444], [2.407, 1.219, 11.183], [1.317, 4.71, 10.437], [0.037, 3.19, 11.979], [3.71, 8.186, 14.366], [3.575, 2.179, 10.633], [3.842, 3.358, 11.734], [8.987, 0.804, 9.927], [7.493, 2.953, 5.863], [6.052, 4.65, 11.78], [7.741, 9.632, 11.542], [10.354, 9.227, 8.053], [1.419, 0.751, 13.535], [9.209, 6.753, 8.229], [0.376, 6.528, 6.411], [5.028, 0.92, 8.48], [5.47, 8.368, 12.562], [9.854, 1.72, 8.894], [5.696, 10.062, 7.98], [9.309, 6.097, 6.781], [1.32, 4.409, 7.392], [9.92, 8.161, 16.73], [7.232, 10.172, 22.163], [5.908, 1.542, 19.637], [1.978, 2.436, 23.929], [5.482, 3.808, 22.453], [7.076, 9.762, 17.91], [0.188, 8.886, 17.969], [3.734, 6.392, 23.556], [0.699, 0.443, 19.448], [1.982, 3.806, 22.456], [10.304, 3.074, 16.493], [8.981, 9.058, 22.456], [9.547, 5.02, 15.745], [5.484, 5.246, 23.98], [7.356, 3.203, 19.525], [0.19, 7.956, 19.798], [7.23, 7.646, 21.972], [0.234, 6.393, 23.556], [0.229, 7.645, 21.972], [8.982, 7.688, 23.929], [5.496, 9.292, 20.371], [1.92, 10.423, 17.915], [5.483, 10.496, 23.979], [1.829, 4.762, 18.584], [0.986, 1.444, 16.633], [8.51, 3.414, 17.535], [7.48, 5.514, 18.987], [1.979, 7.686, 23.931], [3.258, 1.082, 18.739], [1.981, 9.057, 22.457], [7.233, 6.393, 23.555], [3.726, 7.645, 21.973], [8.372, 1.252, 16.316], [0.232, 1.144, 23.554], [0.232, 10.171, 22.166], [7.874, 5.339, 16.84], [3.347, 6.254, 18.86], [1.969, 8.672, 20.356], [5.627, 6.927, 19.676], [0.228, 2.395, 21.97], [2.121, 9.918, 15.877], [6.064, 1.1, 15.895], [5.462, 6.984, 14.745], [5.163, 5.274, 18.508], [8.982, 10.496, 23.979], [3.725, 2.395, 21.97], [3.912, 2.508, 19.783], [0.233, 4.922, 22.166], [1.982, 10.495, 23.98], [2.051, 3.478, 20.325], [5.479, 2.438, 23.925], [8.62, 8.389, 20.132], [3.852, 8.067, 19.676], [1.984, 5.245, 23.981], [3.732, 1.144, 23.554], [8.979, 2.438, 23.925], [3.732, 4.921, 22.166], [5.479, 7.687, 23.927], [8.982, 3.809, 22.454], [7.084, 3.923, 15.412], [7.232, 1.144, 23.552], [3.731, 10.171, 22.166], [0.546, 6.197, 19.222], [5.777, 6.164, 16.605], [5.481, 9.059, 22.455], [7.023, 10.487, 19.839], [7.227, 2.397, 21.969], [5.516, 3.987, 20.272], [10.449, 2.134, 19.945], [8.983, 5.246, 23.979], [8.523, 1.341, 19.612], [7.233, 4.924, 22.164], [0.711, 7.44, 15.96], [9.069, 9.307, 15.901], [4.813, 1.513, 14.607], [8.801, 7.115, 17.187], [7.064, 6.025, 14.132], [7.325, 7.01, 20.127], [3.668, 3.859, 18.319], [6.189, 3.545, 17.771], [3.346, 2.003, 15.262], [4.725, 0.118, 13.624], [1.92, 1.066, 15.141], [1.388, 4.61, 16.569], [1.988, 8.474, 14.986], [6.442, 8.854, 15.324], [4.585, 5.446, 13.536], [7.078, 2.555, 16.52], [6.701, 4.255, 13.49], [1.316, 5.946, 13.85], [8.286, 3.615, 13.012], [0.632, 5.699, 15.408], [9.052, 3.721, 20.42], [8.912, 1.136, 12.616], [7.405, 10.131, 16.205], [3.345, 8.976, 18.079]]}, "structure_after_r2SCAN": {"cell_angstrom": [10.5, 10.5, 29.0], "elements": "Si O O Si Si O O O O Si O O O Si O Si O Si O O O O Si O Si Si Si Si O O Si O O O Si Si Si Si O O O O Si O O O Si O O O O O O O O Si O O O O O O O O O Si O Si O Si O Si O O O Hf O O Hf O Hf Hf Hf O O Hf Hf O Hf O O O Hf O Hf O O O O O Hf Hf O O Hf O Hf O O O O O O Hf Hf O O Hf O O O O O Hf O Hf O O O Hf O Hf O O O Hf Hf O O Hf O O O O O Al O O Al O O O O Al O Al O O Al W O O Al O O W O", "tags": "01111010111010101101110001110011001101001000010100111111110111100010000121221121212121122221121111212221221111211112212212112222221221121211212111111111111111111111111", "positions_angstrom": [[6.169, 8.598, 8.4], [0.179, 10.145, 11.469], [9.81, 3.237, 9.427], [9.092, 0.076, 11.361], [8.911, 6.801, 11.258], [3.147, 6.063, 6.641], [3.637, 5.833, 10.859], [7.966, 6.501, 5.898], [9.489, 7.972, 10.339], [6.58, 8.46, 11.315], [5.647, 2.779, 13.681], [3.481, 0.656, 8.061], [10.257, 2.634, 14.504], [1.668, 5.991, 7.332], [5.661, 8.415, 9.974], [1.436, 3.488, 6.032], [2.865, 9.435, 12.068], [1.642, 0.084, 12.062], [7.749, 8.847, 8.592], [9.594, 6.944, 12.723], [4.893, 1.332, 10.112], [0.959, 8.503, 13.556], [9.06, 3.06, 6.378], [9.16, 4.525, 7.022], [2.323, 1.757, 8.249], [10.311, 4.131, 10.628], [4.354, 4.874, 11.934], [2.087, 6.092, 10.321], [2.502, 4.258, 5.019], [5.231, 5.897, 5.241], [9.288, 8.311, 8.716], [9.193, 5.275, 10.825], [0.892, 1.212, 8.77], [1.892, 6.64, 8.811], [4.102, 9.271, 13.061], [9.592, 2.51, 13.06], [6.396, 6.218, 6.385], [0.703, 7.094, 12.852], [6.425, 4.864, 7.322], [9.197, 1.808, 7.411], [7.32, 7.036, 11.454], [5.918, 7.503, 7.241], [6.14, 3.351, 6.745], [2.119, 2.193, 6.696], [5.834, 2.175, 7.815], [2.961, 2.861, 9.272], [3.899, 4.96, 5.669], [1.452, 7.072, 11.429], [10.445, 3.09, 5.438], [4.702, 3.563, 5.996], [0.138, 3.279, 18.391], [2.398, 1.229, 11.189], [1.288, 4.708, 10.436], [-0.014, 3.17, 11.932], [3.619, 8.247, 14.37], [3.565, 2.177, 10.623], [3.831, 3.356, 11.732], [8.961, 0.851, 9.953], [7.493, 2.953, 5.863], [6.015, 4.676, 11.81], [7.707, 9.642, 11.558], [10.339, 9.274, 8.114], [1.381, 0.707, 13.506], [9.209, 6.753, 8.229], [0.376, 6.528, 6.411], [5.028, 0.92, 8.48], [5.424, 8.372, 12.578], [9.854, 1.72, 8.894], [5.696, 10.062, 7.98], [9.309, 6.097, 6.781], [1.32, 4.409, 7.392], [9.756, 8.202, 16.648], [6.912, 10.226, 22.145], [5.579, 1.58, 19.615], [1.658, 2.491, 23.91], [5.162, 3.862, 22.435], [6.933, 9.904, 17.827], [0.001, 8.87, 17.935], [3.414, 6.446, 23.538], [0.307, 0.467, 19.399], [1.662, 3.861, 22.437], [9.986, 3.002, 16.46], [8.661, 9.112, 22.438], [9.35, 4.977, 15.763], [5.164, 5.3, 23.961], [7.046, 3.238, 19.515], [-0.115, 7.99, 19.765], [6.91, 7.7, 21.954], [-0.086, 6.447, 23.538], [-0.091, 7.699, 21.953], [8.662, 7.742, 23.911], [5.194, 9.327, 20.35], [1.611, 10.468, 17.9], [5.164, 10.55, 23.96], [1.538, 4.789, 18.534], [0.816, 1.475, 16.628], [8.22, 3.464, 17.581], [7.195, 5.608, 18.953], [1.659, 7.74, 23.913], [2.886, 1.125, 18.836], [1.661, 9.111, 22.439], [6.914, 6.447, 23.537], [3.406, 7.699, 21.954], [8.256, 1.431, 16.189], [-0.088, 1.198, 23.535], [-0.088, 10.225, 22.147], [7.664, 5.406, 16.83], [3.06, 6.315, 18.754], [1.656, 8.714, 20.345], [5.306, 6.945, 19.685], [-0.092, 2.449, 21.951], [1.919, 9.949, 15.876], [5.9, 1.158, 15.892], [5.34, 6.987, 14.663], [4.882, 5.332, 18.436], [8.662, 10.55, 23.961], [3.405, 2.449, 21.952], [3.613, 2.564, 19.771], [-0.086, 4.976, 22.148], [1.662, 10.549, 23.962], [1.723, 3.537, 20.318], [5.159, 2.492, 23.906], [8.316, 8.414, 20.11], [3.535, 8.093, 19.649], [1.665, 5.299, 23.963], [3.412, 1.198, 23.536], [8.659, 2.492, 23.907], [3.412, 4.975, 22.148], [5.16, 7.742, 23.909], [8.662, 3.863, 22.435], [6.871, 3.984, 15.436], [6.913, 1.198, 23.534], [3.411, 10.225, 22.148], [0.274, 6.234, 19.221], [5.562, 6.203, 16.569], [5.161, 9.113, 22.437], [6.699, 10.52, 19.742], [6.907, 2.451, 21.951], [5.225, 4.044, 20.271], [10.145, 2.187, 19.918], [8.663, 5.3, 23.961], [8.196, 1.396, 19.636], [6.913, 4.978, 22.145], [0.531, 7.441, 15.909], [9.009, 9.436, 15.862], [4.675, 1.544, 14.568], [8.601, 7.182, 17.081], [6.983, 6.036, 14.14], [7.006, 7.072, 20.096], [3.39, 3.903, 18.324], [5.891, 3.574, 17.768], [3.216, 2.016, 15.25], [4.662, 0.147, 13.583], [1.76, 1.122, 15.12], [1.19, 4.625, 16.566], [1.87, 8.507, 14.973], [6.389, 8.902, 15.282], [4.473, 5.489, 13.504], [6.84, 2.614, 16.53], [6.672, 4.242, 13.492], [1.191, 5.9, 13.856], [8.272, 3.59, 13.103], [0.439, 5.669, 15.382], [8.742, 3.781, 20.409], [8.911, 1.112, 12.653], [7.298, 10.224, 16.095], [3.092, 9.06, 18.092]]}, "run_times": ["melt and quench of 2 cells with the learned potential PET-MAD, 64 runs (167 atoms): 2,477 to 5,431 s each on 4 vCPUs (AMD EPYC, Intel Xeon).", "r²SCAN relaxation, 128 runs (167 atoms): 90 to 1,024 s each on 16 vCPUs (AMD EPYC, Intel Xeon).", "HSE06 single point, 4 runs (167 atoms): 403 to 511 s each on 16 vCPUs (AMD EPYC)."]}